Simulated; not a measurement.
{"formula": "CaHCl", "space_group": "P4/nmm", "property": "relaxed structure and formation energy", "method": {"name": "r²SCAN", "program": "dft", "known_error": "On oxides and halides in our tests, it missed measured formation enthalpies by 0.07 eV per atom and volumes by 1% on average. Its competing phases and elements may have used one too. Put on one zero, their energies agreed within 0.13 meV per atom in nine of ten, but about one magnetic run in fifty ended in another state."}, "notes": ["A learned potential took the relaxation's first steps, and DFT finished it. No distortion of lower symmetry was looked for, except any that an order of spins or orbitals brings, so the crystal may be unstable against one.", "The hull is built from a list of measured and predicted phases of these elements, in the same method. Most of those were relaxed by a learned potential and then loosely by DFT, which in a few left the potential's cell as it was.", "The formation energy leaves out zero-point energy, which matters with so much hydrogen.", "The formation energy is relative to fcc Ca, H₂ molecules and Cl₂ molecules.", "Our list of phases has no other structure of this formula, so none was compared.", "The gap in r²SCAN is typically 20 to 30% too narrow, by our tests."], "values": {"formation_energy_eV_per_atom": -1.748, "energy_above_hull_meV_per_atom": 0, "cohesive_energy_eV_per_atom": 3.65, "band_gap_eV": 4.25, "gap_is_direct": true, "least_direct_gap_eV": 4.25, "density_g_per_cm3": 2.54, "volume_Å3_per_atom": 16.69, "magnetic_order": "none", "dimensions_of_bonding": 3, "is_polar": false, "nearest_neighbours_Å": {"Ca–H": 2.32, "Ca–Cl": 2.9}, "neighbours": {"Ca": "4 H at 2.32 Å and 5 Cl (4 at 2.90 and 1 at 3.19 Å) [1 more Cl at 3.72 Å]", "H": "4 Ca at 2.32 Å", "Cl": "5 Ca (4 at 2.90 and 1 at 3.19 Å)"}, "shortest_distances_of_other_pairs_Å": {"Ca–Ca": 3.77}, "lowest_mixture_of_other_formulas": [{"formula": "Ca7H12Cl2", "space_group": "P-6", "share_of_atoms": 0.583, "formation_energy_eV_per_atom": -0.985, "structure_is_from": "the Materials Project"}, {"formula": "CaCl2", "space_group": "Pbcn", "share_of_atoms": 0.417, "formation_energy_eV_per_atom": -2.74, "structure_is_from": "the Materials Project"}], "energy_above_that_mixture_meV_per_atom": -31}, "measured": ["Measured at an unlisted temperature: a = 3.851 Å and c = 6.861 Å (Wyckoff, Crystal Structures, volume 1, 1963; COD 9009165). The relaxed volume is 1.6% smaller. Only the cell is compared, since that entry's coordinates are uncertain.", "The measured enthalpy of formation is −1.742 eV per atom, at 298 K, taken here to be of the form with space group P4/nmm (quoted by Habermann et al., RSC Mechanochemistry, 2025).", "A measured enthalpy of formation is usually for about 298 K, and from the elements in their standard states. It includes zero-point motion and the heat that the compound and its elements take up from 0 K, which a calculated formation energy leaves out.", "Measured: density 2.45 g/cm³ (PbClF type, 298 K).", "Measured: formation enthalpy -504.2 kJ/mol (at 298 K).", "Measured: formation enthalpy -504.2 kJ/mol, or -1.742 eV per atom (at 298 K).", "Measured: volume 16.96 Å³/atom (diffraction)."], "structure": {"origin_choice": 2, "cell": {"a": 3.806, "c": 6.914}, "sites": [["Ca", "2c", 0.25, 0.25, 0.1914], ["H", "2a", 0.75, 0.25, 0], ["Cl", "2c", 0.25, 0.25, 0.6532]], "relaxed_in": "r²SCAN", "before_relaxation": {"source": "a calculated one from the Materials Project", "space_group": "P4/nmm", "origin_choice": 2, "cell": {"a": 3.817, "c": 6.903}, "sites": [["Ca", "2c", 0.25, 0.25, 0.1921], ["H", "2a", 0.75, 0.25, 0], ["Cl", "2c", 0.25, 0.25, 0.6528]]}}, "notes_on_the_results": {"notes": ["Through its 4 H and 5 Cl, Ca shares faces with 4 Ca, edges with 8 Ca, and corners with 4 Ca.", "The relaxed crystal is itself among the listed phases, one from the Materials Project, and the Materials Project or the COD lists a sample in its space group.", "No moments survive from a start with parallel spins.", "The band gap is direct, at Z."]}, "run_times": {"relaxation_and_ground_state": ["The learned potential PET-MAD, first guess at the structure, which DFT may not use (6 atoms): 11 s on 4 vCPUs (AMD EPYC).", "r²SCAN single point, 2 runs (6 atoms): 6 s (100 k-points, spin-polarised) and 6 s (384 k-points) on 4 vCPUs (AMD EPYC).", "r²SCAN relaxation (6 atoms, 100 k-points, 8 steps): 8 s on 4 vCPUs (AMD EPYC).", "r²SCAN single point with band energies, 2 runs (6 atoms, 100 k-points): 6 s (bands at 22 k-points) and 7 s (bands at 79 k-points) on 4 vCPUs (AMD EPYC).", "Together these used 2.9 vCPU-minutes."]}}